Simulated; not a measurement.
{"formula": "Cs4U(SCN)8", "space_group": "P4/n", "property": "magnetic ground state among collinear orders", "method": {"name": "r²SCAN+rVV10", "program": "dft", "known_error": "On compounds of Ce, Yb and the actinides in our tests, it told rightly whether a magnet has a net moment or is an antiferromagnet in 29 of 41, and gave moments to 30 of 43 that have no magnetic order. Its competing phases and elements may have used any of our builds. Put on one zero, their energies agreed within 0.13 meV per atom in nine of ten, but about one magnetic run in fifty ended in another state."}, "notes": ["The moments are spins alone, and a site's is that within a sphere whose radius is about 0.4 of its atom's shortest bond.", "The values with spin–orbit coupling rest on a further run, with no atom moved and the spins started along c. All the others leave it out. A small change in an actinide's spin doesn't show that the coupling matters little.", "A partly filled 5f shell has several states in r²SCAN, and a calculation can end in one that is up to 0.1 eV per atom above the lowest, with another gap and another ranking of the magnetic orders.", "The moments on uranium are the spins alone, without the orbital moment, which opposes the spin and is usually as large or larger. The real moments on uranium, and their order, may be quite different, or they may vanish.", "This is the lowest state found from six collinear starts.", "r²SCAN puts the filled 5f levels of uranium too high and the empty ones too low, so the real gap may be much wider than r²SCAN's.", "With spin–orbit coupling a gap in r²SCAN+rVV10 is usually too narrow, so it needn't be nearer the real one than the gap without."], "caution": "Some of these results are doubtful; see the notes after them.", "structure": {"origin_choice": 2, "cell": {"a": 11.642, "c": 11.269}, "sites": [["Cs", "8g", 0.0899, 0.6082, 0.2454], ["U", "2c", 0.25, 0.25, 0.3064], ["C", "8g", 0.0013, 0.3478, 0.1407], ["C", "8g", 0.0213, 0.1687, 0.4986], ["N", "8g", 0.0841, 0.1983, 0.4223], ["N", "8g", 0.086, 0.3207, 0.1909], ["S", "8g", 0.067, 0.8757, 0.4015], ["S", "8g", 0.117, 0.6161, 0.9245]], "relaxed_in": "r²SCAN+rVV10", "starting_structure": "a calculated one from the Open Quantum Materials Database"}, "values": {"magnetic_order": "ferromagnetic", "kind_of_order_is_decided_in_this_method": false, "net_moment_μB_per_formula_unit": 2.0, "magnetisation_T": 0.031, "site_moments_μB": {"U": 1.71}, "with_spin_orbit": {"sizes_of_spin_moments_μB": {"U": 1.6}, "net_spin_moment_μB_per_formula_unit": 1.89}, "without_it_on_the_same_k_points": {"sizes_of_spin_moments_μB": {"U": 1.72}, "net_spin_moment_μB_per_formula_unit": 2.0}}, "ground_state": {"method": "r²SCAN+rVV10", "program": "dft", "energy_above_hull_meV_per_atom": 139}, "notes_on_the_results": {"notes": ["The magnetic order is undecided, since the lowest states are too close to rank with confidence. One of them has opposed spins and no net moment, and the values are for another. The spins lie 9.3 Å or more apart and hardly couple, so they would be paramagnetic at all but the lowest temperatures.", "The ground state's band edges weren't searched for again with spin–orbit coupling, so its gap with that may be too wide."]}}